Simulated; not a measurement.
{"formula": "GdAuSi", "space_group": "P6_3/mmc", "property": "relaxed structure and formation energy", "method": {"name": "r²SCAN", "program": "our DFT code", "known_error": "On alloys and other crystals with few anions or none in our tests, it missed measured formation enthalpies by 0.05 eV per atom and volumes by 1.5% on average. Its competing phases and elements may have used any of our builds. Put on one zero, their energies agreed within 0.13 meV per atom in nine of ten, but about one magnetic run in fifty ended in another state."}, "notes": ["A learned potential took the relaxation's first steps, and DFT finished it. No distortion of lower symmetry was looked for, except any that an order of spins or orbitals brings, so the crystal may be unstable against one.", "The values with spin–orbit coupling rest on a further run, with no atom moved and the spins started along c. All the others leave it out. In our tests on six compounds, our DFT code and VASP differed by 0.01 eV per atom on average in the coupling's effect on the formation energy.", "The hull is built from a list of measured and predicted phases of these elements, in the same method. Most of those were relaxed by a learned potential and then loosely by DFT, which in a few left the potential's cell as it was.", "In our tests the cohesive energies of 22 transition metals missed by 0.4 eV per atom on average, and a compound carries its elements' errors in proportion.", "The states at the Fermi level are averaged over about 0.1 eV.", "The formation energy is relative to ferromagnetic hcp Gd, fcc Au and diamond Si.", "r²SCAN can choose the wrong magnetic order in a metal."], "structure": {"cell": {"a": 4.254, "c": 8.121}, "sites": [["Gd", "2a", 0, 0, 0], ["Au", "2c", "1/3", "2/3", 0.25], ["Si", "2d", "1/3", "2/3", 0.75]], "relaxed_in": "r²SCAN", "before_relaxation": {"source": "a guess, made by putting other elements into another crystal's structure, and relaxing or resizing it with learned potentials", "space_group": "P6_3/mmc", "cell": {"a": 4.277, "c": 8.002}, "sites": [["Gd", "2a", 0, 0, 0], ["Au", "2c", "1/3", "2/3", 0.25], ["Si", "2d", "1/3", "2/3", 0.75]]}}, "values": {"formation_energy_eV_per_atom": -0.88, "energy_above_hull_meV_per_atom": 0, "cohesive_energy_eV_per_atom": 4.92, "band_gap_eV": 0.0, "states_at_fermi_level_per_eV_per_atom": 0.34, "unenhanced_sommerfeld_coefficient_mJ_per_K2_per_mol_of_atoms": 0.81, "density_g_per_cm3": 9.98, "volume_Å3_per_atom": 21.21, "magnetic_order": "ferromagnetic", "kind_of_order_is_decided_in_this_method": true, "net_moment_μB_per_formula_unit": 7.25, "formation_energy_with_spin_orbit_eV_per_atom": -0.912, "band_gap_with_spin_orbit_eV": 0.0, "states_at_fermi_level_with_spin_orbit_per_eV_per_atom": 0.33, "dimensions_of_bonding": 3, "is_polar": false, "nearest_neighbours_Å": {"Au–Si": 2.46, "Gd–Au": 3.19}, "neighbours": {"Gd": "6 Au at 3.19 Å and 6 Si at 3.19 Å", "Au": "3 Si at 2.46 Å and 6 Gd at 3.19 Å", "Si": "3 Au at 2.46 Å and 6 Gd at 3.19 Å"}, "lowest_mixture_of_other_formulas": [{"formula": "Gd3Au2Si4", "space_group": "C2/m", "share_of_atoms": 0.75, "formation_energy_eV_per_atom": -0.849, "structure_is_by_analogy": true}, {"formula": "GdAu2", "space_group": "I4/mmm", "share_of_atoms": 0.25, "formation_energy_eV_per_atom": -0.852, "structure_is_from": "the Materials Project"}], "energy_above_that_mixture_meV_per_atom": -30}, "notes_on_the_results": {"notes": ["Another structure of this formula, one built by analogy with a form of YAuSi, in space group P6_3mc, lies 1 meV per atom above the crystal, which counts as a tie, and has nearly the same volume.", "The relaxed crystal is itself among the listed phases, one built by analogy with a form of GdCuSi."]}, "run_times": {"relaxation_and_ground_state": ["The learned potential PET-OMat, first guess at the structure, which DFT may not use (6 atoms): 8 s on 4 vCPUs (AMD EPYC).", "Our DFT code, r²SCAN single point, 9 runs (spin-polarised): from 7 s (6 atoms, 81 k-points) to 32 s (12 atoms, 243 k-points, light settings) on 4 vCPUs (Intel Xeon), summing to 2.6 min.", "Our DFT code, r²SCAN single point, 7 runs (spin-polarised): from 13 s (12 atoms, 432 k-points) to 80 s (24 atoms, 180 k-points, light settings) on 16 vCPUs (Intel Xeon), summing to 4.6 min.", "Our DFT code, r²SCAN relaxation, 5 runs (spin-polarised): from 6 s (6 atoms, 405 k-points, 5 steps) to 47 s (24 atoms, 80 k-points, 5 steps) on 16 vCPUs (Intel Xeon), summing to 1.9 min.", "Our DFT code, r²SCAN single point with band energies (6 atoms, 864 k-points, bands at 158 k-points, spin-polarised): 10 s on 16 vCPUs (Intel Xeon).", "Our DFT code, r²SCAN single point with density of states (6 atoms, 196 k-points, 1,568-point k-mesh for the density of states, spin-polarised): 18 s on 4 vCPUs (Intel Xeon).", "Our DFT code, r²SCAN+SOC single point with density of states (6 atoms, 196 k-points, 1,568-point k-mesh for the density of states): 30 s on 16 vCPUs (Intel Xeon).", "Together these used 2.1 vCPU-hours."]}}